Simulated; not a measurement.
{"formula": "LaAsS", "space_group": "Pnma", "property": "dilute substitutional solute", "of": {"solute": "Sn"}, "method": {"name": "r²SCAN supercell, relaxed in a fixed cell and corrected for its strain", "program": "dft", "known_error": "In pure non-magnetic metals, plain r²SCAN missed 22 measured heats of solution by 0.13 eV on average and up to 0.5, 32 changes of volume by 0.6 Å³ and up to 3.8, with transition metals' the worst, and 18 bindings with a vacancy by 0.07 eV and up to 0.2, and all three heats at saturation were 0.3 to 0.7 eV too high; no compound was checked."}, "notes": ["One atom of Sn took the place of one of As or La or S in a supercell of 96 atoms that repeats every 11.4 Å, and the atoms were relaxed in the fixed cell. Each of three unlike sites was calculated."], "caution": "Some of these results are doubtful; see the notes after them.", "values": {"replaces": "As", "heat_of_solution_from_its_element_eV": 0.59, "chemical_potential_of_the_replaced_atom_for_that_heat_from_its_element_eV": -0.42, "heat_of_solution_at_saturation_eV": 0.59, "change_of_volume_Å3_per_solute_atom": 8.8, "solute_moment_μB": 0.2}, "structure": {"cell": {"a": 17.784, "b": 3.975, "c": 4.083}, "sites": [["La", "4c", 0.1464, 0.25, 0.2305], ["As", "4c", 0.0025, 0.25, 0.6965], ["S", "4c", 0.3142, 0.25, 0.2335]], "relaxed_in": "r²SCAN", "starting_structure": "a calculated one from the Materials Project"}, "ground_state": {"method": "r²SCAN", "program": "dft", "energy_above_hull_meV_per_atom": 0, "magnetic_order": "none"}, "notes_on_the_results": {"notes": ["Its heat of solution on As is 0.59 eV, counted from grey Sn (space group Fd-3m). That is for the growth of the host that favours the solute most, with a chemical potential, counted from the element at 0 K, of −0.42 eV for As, in equilibrium with solid La₂S₃ from the Materials Project and solid LaAs from the Materials Project. The heat would be 1.39 eV on La and 3.48 eV on S, in the growth that favours each. So those differences needn't be site preferences. The Sn prefers the site of As to that of La by 2.07 eV where the host is grown poorest in As, the site of As to that of La by 0.37 eV where it is poorest in La, and the site of As to that of La by 1.30 eV where it is poorest in S. None of the compounds of Sn that were calculated would form first in that growth, so the heat at saturation is the same. The higher the heat at saturation, the less dissolves. r²SCAN puts grey tin about 0.1 eV too low beside the metal, which raises a heat that is counted from it.", "With the Sn on As, relaxing moves the nearest atoms: 2 As by 0.11 Å outwards. The Sn ends 0.09 Å off the site, and as nearest neighbours has 4 As at 2.72 to 3.07 Å. By the cell's stress and the host's bulk modulus, each atom of Sn would swell the crystal by 8.8 Å³, or 36% of a mean atom's volume. The Sn has a moment of 0.17 μB. A real solute's may fluctuate or be screened, which this calculation can't show, and its size and heat depend on it. The cell has a net moment of 1.00 μB, along the solute's.", "On La the Sn would change the volume by −0.2 Å³, has next to no moment, and has 5 S at 2.72 to 2.96 Å and 4 As at 3.46 to 3.57 Å. On S it would change the volume by +16.3 Å³, has next to no moment, and has 5 La at 3.03 to 3.54 Å and 3 As at 3.32 to 3.44 Å.", "No site between the atoms was calculated. Each cell was relaxed again after the Sn had been pushed 0.3 Å off its place, so that no symmetry could hold it. That gained no more than 0.02 eV. A lower form may still have been missed. Zero-point motion and the entropy of vibrations are left out.", "Only the neutral solute was calculated. The host's bands only touch or overlap slightly, so the real crystal may have a gap, and a charged solute may then cost less.", "The remaining notes are on the crystal's structure and ground state.", "Learned potentials relaxed some other structures of this formula and put them higher, and DFT didn't calculate them, so one may still be lower.", "The ground state's bands, in r²SCAN, touch or overlap only slightly, and that functional can close a real gap."]}, "run_times": {"this_property": ["Choice of a supercell: 3 s on 16 vCPUs (AMD EPYC).", "r²SCAN single point, 3 runs (12 atoms, 256 k-points): 28 to 30 s each on 4 vCPUs (AMD EPYC), summing to 86 s.", "r²SCAN single point, 6 runs (96 atoms): from 69 s (4 k-points, spin-polarised) to 6.0 min (32 k-points, spin-polarised) on 16 vCPUs, summing to 17 min.", "r²SCAN relaxation in a fixed cell, 10 runs (96 atoms, 4 k-points): from 26 s (4 steps) to 2.8 min (spin-polarised, 7 steps) on 16 vCPUs (AMD EPYC), summing to 12 min.", "Together these used 7.9 vCPU-hours.", "Its runs, timed or not, include those on the perfect crystal, but not any shared ones behind its elements' energies and its competing phases."]}}